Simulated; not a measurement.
{"formula": "Sr2Au7Sb", "space_group": "P-4m2", "property": "Mössbauer parameters", "of": {"nucleus": "197Au"}, "method": {"name": "r²SCAN", "program": "dft", "known_error": "Those of linear gold(I) were 11 to 38% too small, and those of square-planar gold(III) up to 1.9 mm/s off, most of all where the measured one is near zero."}, "notes": ["Spin–orbit coupling is left out, which can move the gradients at and beside Au and Sb. In our tests it moved some heavy elements' by next to nothing, and Bi's in Bi₂Se₃ by over half.", "The line was fitted to shifts from −1.47 to +2.45 mm/s, so one outside that range may be further off."], "values": {"sites": {"Au1": {"isomer_shift_mm_per_s": null, "quadrupole_splitting_mm_per_s": 1.4, "Vzz_1e21_V_per_m2": 13.2, "asymmetry": 0, "Vzz_axis": "along c"}, "Au2": {"isomer_shift_mm_per_s": null, "quadrupole_splitting_mm_per_s": 1.21, "Vzz_1e21_V_per_m2": 11.4, "asymmetry": 0, "Vzz_axis": "along c"}, "Au3": {"isomer_shift_mm_per_s": null, "quadrupole_splitting_mm_per_s": 0.53, "Vzz_1e21_V_per_m2": 5.01, "asymmetry": 0, "Vzz_axis": "along c"}, "Au4": {"isomer_shift_mm_per_s": null, "quadrupole_splitting_mm_per_s": -2.91, "Vzz_1e21_V_per_m2": -26.7, "asymmetry": 0.41, "Vzz_axis": "along c (towards a neighbouring Au)"}, "Au5": {"isomer_shift_mm_per_s": null, "quadrupole_splitting_mm_per_s": -3.03, "Vzz_1e21_V_per_m2": -28.6, "asymmetry": 0.04, "Vzz_axis": "along c (towards a neighbouring Au)"}}}, "structure": {"cell": {"a": 4.289, "c": 12.65}, "sites": [["Sr", "2g", 0, 0.5, 0.2395], ["Au", "1a", 0, 0, 0], ["Au", "1b", 0.5, 0.5, 0], ["Au", "1c", 0.5, 0.5, 0.5], ["Au", "2g", 0, 0.5, 0.6495], ["Au", "2g", 0, 0.5, 0.8584], ["Sb", "1d", 0, 0, 0.5]], "relaxed_in": "r²SCAN", "starting_structure": "a calculated one from the Alexandria database"}, "ground_state": {"method": "r²SCAN", "program": "dft", "energy_above_hull_meV_per_atom": 88, "magnetic_order": "none"}, "notes_on_the_results": {"notes": ["The parameters are for atoms at rest. Velocities are for the γ ray of 77.3 keV. The splitting has the sign of eQVzz, for the ground level's tabulated quadrupole moment Q of +547 mb (Stone, IAEA, INDC(NDS)-0833, 2021). A site's number counts its element's sites in the structure's order.", "At Au1 the isomer shift comes out as +1.72 mm/s.", "At Au2 the isomer shift comes out as +1.59 mm/s.", "At Au3 the isomer shift comes out as +1.38 mm/s.", "At Au4 the isomer shift comes out as +3.12 mm/s.", "At Au5 the isomer shift comes out as +3.66 mm/s.", "By Löwdin's projections in the DFT code, Au1's d orbitals hold 9.77 electrons, and dxy + dx²−y² − (dxz + dyz)/2 − dz² is 0.00, with z along the axis of Vzz; Au4's d orbitals hold 9.71 electrons, and dxy + dx²−y² − (dxz + dyz)/2 − dz² is +0.02, with z along the axis of Vzz; Au5's d orbitals hold 9.72 electrons, and dxy + dx²−y² − (dxz + dyz)/2 − dz² is +0.03, with z along the axis of Vzz. These counts move charge from anions to cations, so they compare only between sites with like neighbours, and to about 0.03 electron. A positive imbalance makes Vzz more positive, but uneven p orbitals, which aren't counted, often outweigh it.", "The isomer shift is against a source in Pt, from the density at the nucleus by a straight line that is fitted to the measured shifts of 12 sites. It misses those by nearly a fifth of their range, so the shift isn't given as a value."]}, "run_times": {"this_property": ["r²SCAN single point with electric field gradients (10 atoms, 1,800 k-points): 2.6 min on 4 vCPUs (Intel Xeon).", "r²SCAN single point with electric field gradients on a coarser k-mesh as a check (10 atoms, 864 k-points): 43 s on 4 vCPUs (Intel Xeon).", "r²SCAN single point (10 atoms, 384 k-points): 67 s on 4 vCPUs (Intel Xeon).", "Together these used 18 vCPU-minutes."]}}